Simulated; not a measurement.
{"formula": "Sr3AlO4F", "space_group": "I4/mcm", "property": "phonon spectrum", "method": {"name": "harmonic phonons by finite displacements in r²SCAN", "program": "The DFT code for the forces and phonopy 4.13 for the interpolation, with our own scripts for the force constants and sums", "known_error": "In our tests of r²SCAN on insulators without moments, the highest optical frequency at Γ, without any longitudinal shift, was typically 1.3% from the measured one (91 crystals) and the entropy at 298 K 1.2% (62), with nine in ten within about 6 and 4%, but one soft polar mode was 30% too low."}, "notes": ["The force constants are from frozen waves at 4 distinct wavevectors, on a superlattice that is at least 13 Å across.", "The LO–TO splitting is from Born charges and ε∞ found by perturbation theory with r²SCAN.", "The optical frequencies at Γ are without the shift of the longitudinal modes.", "The sums over the modes are given whether or not the crystal survives to each temperature, and leave out anharmonicity and thermal expansion.", "An instability between the calculated wavevectors could be missed, as could a weak one to a uniform strain.", "The Debye temperature is that of a Debye spectrum with the same mean frequency, and can lie far from the usual one, which rests on the sound waves.", "The dispersion's lines are in the reciprocal axes of the conventional cell, and run from Γ up to the wave that doubles the primitive cell. A point with * is interpolated, which is least sure for the lowest branches, and can make a real mode imaginary. At ζ = 0 the longitudinal modes have their shift for that direction.", "Wavevectors q are in the reciprocal axes of the conventional cell.", "The remaining notes are on the crystal's structure and ground state.", "The gap in r²SCAN is typically 20 to 30% too narrow, by our tests."], "caution": "Some of these results are doubtful; see the notes after them.", "structure": {"cell": {"a": 6.754, "c": 11.158}, "sites": [["Sr", "4a", 0, 0, 0.25], ["Sr", "8h", 0.1677, 0.6677, 0], ["Al", "4b", 0, 0.5, 0.25], ["O", "16l", 0.1426, 0.6426, 0.3517], ["F", "4c", 0, 0, 0]], "relaxed_in": "r²SCAN", "starting_structure": "a calculated one from the Materials Project"}, "values": {"has_imaginary_modes": null, "highest_frequency_cm-1": 824, "optical_frequencies_at_gamma_cm-1": [75, 76, 76, 88, 88, 106, 121, 121, 127, 130, 134, 145, 155, 171, 177, 177, 182, 182, 185, 185, 193, 199, 199, 199, 226, 245, 246, 246, 247, 291, 300, 300, 313, 313, 313, 349, 421, 431, 431, 433, 433, 450, 494, 693, 696, 698, 698, 708, 708, 747, 747], "highest_longitudinal_frequency_at_gamma_cm-1": 824, "frequencies_at_zone_boundary_cm-1": {"q = (0, 0, 1)": [24, 78, 78, 83, 83, 100, 100, 101, 122, 122, 138, 140, 140, 140, 154, 163, 163, 176, 177, 177, 183, 183, 193, 193, 194, 225, 228, 235, 246, 255, 255, 262, 299, 299, 301, 332, 332, 344, 355, 406, 406, 428, 434, 434, 454, 456, 687, 687, 701, 714, 727, 727, 738, 823], "q = (1/2, 1/2, 0)": [67, 70, 75, 85, 90, 91, 105, 112, 118, 119, 121, 127, 131, 141, 148, 161, 164, 165, 173, 180, 182, 184, 196, 201, 212, 237, 240, 241, 246, 254, 257, 257, 265, 266, 309, 315, 318, 326, 351, 400, 401, 423, 456, 456, 460, 490, 686, 695, 700, 704, 711, 743, 743, 778], "q = (1/2, 0, 1/2)": [70, 70, 77, 77, 94, 94, 105, 105, 110, 110, 128, 128, 139, 139, 150, 150, 162, 162, 173, 173, 190, 190, 205, 205, 213, 213, 227, 227, 233, 233, 270, 270, 296, 296, 311, 311, 324, 324, 365, 365, 427, 427, 451, 451, 470, 470, 692, 692, 698, 698, 732, 732, 766, 766]}, "dispersion_cm-1": {"(ζ, 0, 0)": {"ζ = 0": [0, 0, 0, 75, 76, 76, 88, 106, 106, 121, 121, 127, 130, 134, 145, 155, 171, 177, 178, 182, 182, 185, 193, 196, 199, 199, 226, 245, 246, 246, 247, 278, 291, 300, 305, 313, 313, 348, 349, 421, 431, 433, 433, 450, 462, 494, 693, 696, 698, 698, 708, 747, 747, 770], "ζ = 1/2*": [71, 71, 77, 81, 92, 97, 103, 106, 108, 122, 127, 129, 134, 139, 142, 149, 156, 164, 180, 183, 190, 193, 197, 198, 210, 219, 222, 222, 229, 246, 262, 281, 291, 299, 307, 315, 326, 328, 350, 388, 413, 431, 446, 458, 460, 476, 689, 693, 699, 706, 720, 742, 750, 775], "ζ = 1": [24, 78, 78, 83, 83, 100, 100, 101, 122, 122, 138, 140, 140, 140, 154, 163, 163, 176, 177, 177, 183, 183, 193, 193, 194, 225, 228, 235, 246, 255, 255, 262, 299, 299, 301, 332, 332, 344, 355, 406, 406, 428, 434, 434, 454, 456, 687, 687, 701, 714, 727, 727, 738, 823]}, "(ζ, ζ, 0)": {"ζ = 0": [0, 0, 0, 75, 76, 76, 88, 106, 106, 121, 121, 127, 130, 134, 145, 155, 171, 177, 178, 182, 182, 185, 193, 196, 199, 199, 226, 245, 246, 246, 247, 278, 291, 300, 305, 313, 313, 348, 349, 421, 431, 433, 433, 450, 462, 494, 693, 696, 698, 698, 708, 747, 747, 770], "ζ = 1/4*": [48, 61, 74, 81, 85, 89, 91, 91, 109, 122, 125, 136, 144, 144, 146, 149, 154, 161, 163, 184, 188, 194, 196, 198, 202, 211, 224, 240, 242, 249, 250, 274, 277, 307, 313, 316, 319, 333, 335, 404, 416, 428, 447, 456, 462, 495, 690, 696, 699, 701, 710, 745, 746, 774], "ζ = 1/2": [67, 70, 75, 85, 90, 91, 105, 112, 118, 119, 121, 127, 131, 141, 148, 161, 164, 165, 173, 180, 182, 184, 196, 201, 212, 237, 240, 241, 246, 254, 257, 257, 265, 266, 309, 315, 318, 326, 351, 400, 401, 423, 456, 456, 460, 490, 686, 695, 700, 704, 711, 743, 743, 778]}, "(0, 0, ζ)": {"ζ = 0": [0, 0, 0, 75, 76, 76, 88, 88, 121, 121, 127, 130, 132, 134, 145, 155, 171, 177, 177, 182, 182, 185, 185, 193, 199, 199, 199, 245, 246, 246, 247, 291, 300, 300, 313, 313, 313, 349, 358, 421, 431, 431, 433, 433, 463, 494, 693, 696, 698, 698, 708, 708, 747, 824], "ζ = 1/2*": [53, 53, 65, 81, 81, 90, 91, 91, 104, 122, 132, 132, 134, 141, 144, 171, 171, 173, 183, 183, 183, 186, 186, 190, 190, 205, 211, 240, 245, 252, 252, 277, 300, 300, 319, 319, 333, 334, 346, 421, 421, 425, 434, 434, 458, 477, 689, 689, 697, 705, 720, 720, 743, 824], "ζ = 1": [24, 78, 78, 83, 83, 100, 100, 101, 122, 122, 138, 140, 140, 140, 154, 163, 163, 176, 177, 177, 183, 183, 193, 193, 194, 225, 228, 235, 246, 255, 255, 262, 299, 299, 301, 332, 332, 344, 355, 406, 406, 428, 434, 434, 454, 456, 687, 687, 701, 714, 727, 727, 738, 823]}}, "density_of_states": {"bin_width_cm-1": 50, "percent_of_modes": [0, 11, 16, 15, 12, 7, 9, 3, 6, 6, 0, 0, 0, 6, 6, 2, 0]}, "mean_frequency_cm-1": 299, "mean_frequency_by_element_cm-1": {"Sr": 142, "Al": 488, "O": 381, "F": 253}, "debye_temperature_of_the_mean_frequency_K": 574, "widest_gap_cm-1": 191, "branch_groups": [{"branches": 46, "range_cm-1": [0, 495], "kinetic_energy_percent": {"O": 40, "Sr": 39, "F": 13}}, {"branches": 8, "range_cm-1": [686, 824], "kinetic_energy_percent": {"O": 69, "Al": 31}}], "zero_point_energy_meV_per_atom": 55.6, "vibrational_free_energy_meV_per_atom": {"50 K": 55, "100 K": 53, "200 K": 41, "298 K": 19, "600 K": -83, "1000 K": -276}, "vibrational_entropy_J_per_K_mol_atoms": {"50 K": 1.9, "100 K": 7.0, "200 K": 16.8, "298 K": 24.3, "600 K": 39.9, "1000 K": 52.1}, "isochoric_heat_capacity_J_per_K_mol_atoms": {"50 K": 4.4, "100 K": 10.7, "200 K": 17.3, "298 K": 20.4, "600 K": 23.5, "1000 K": 24.4}, "isochoric_specific_heat_at_298_K_J_per_g_K": 0.492, "mean_on_site_force_constant_N_per_m": {"Sr": 127, "Al": 458, "O": 179, "F": 81}, "rms_displacement_along_one_axis_at_298_K_Å": null, "rms_displacement_along_one_axis_at_0_K_Å": null, "rms_displacement_by_axis_at_298_K_Å": null}, "ground_state": {"method": "r²SCAN", "program": "dft", "energy_above_hull_meV_per_atom": 0, "magnetic_order": "none"}, "notes_on_the_results": {"notes": ["The zone's boundary is listed only where a wave doubles the cell. The softest mode there has 47% of its kinetic energy on O, 43% on F and 10% on Sr. F moves furthest.", "A mode at Γ or on the zone's boundary is too soft, beside the calculation's noise, to be sure of its frequency or that it's real, so the displacements are unsettled and may be far off, and the sums at 50 to 200 K are less sure than the rest."]}, "run_times": {"this_property": ["r²SCAN single point, 13 runs (18 atoms, 4×4×4 k-mesh): 13 to 37 s each on 4 vCPUs (AMD EPYC), summing to 6.3 min.", "r²SCAN single point, 29 runs (36 atoms, 32 k-points): 12 to 27 s each on 16 vCPUs (AMD EPYC), summing to 8.9 min.", "r²SCAN DFPT permittivity and Born charges with their ground state (18 atoms, 32 k-points, further k-points of its own for the field's response): 9 s on 16 vCPUs (AMD EPYC).", "phonopy, phonon spectrum and thermal properties from given force constants (18 atoms): 5 s on 4 vCPUs (AMD EPYC).", "phonopy, phonon density of states from given force constants (18 atoms): 3 s on 4 vCPUs (AMD EPYC).", "phonopy, phonon dispersion from given force constants (18 atoms): 2 s on 4 vCPUs (AMD EPYC).", "Together these used 2.8 vCPU-hours."]}}